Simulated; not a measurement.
{"property": "how strain changes a hop's barrier", "host": "bcc Nb", "formula": "Nb", "defect": "an interstitial H", "symbol": "H_i", "method": "Plane-wave PAW DFT, in a supercell of 128 sites with 4×4×4 k-points, Methfessel–Paxton smearing of 0.2 eV and the defect's own symmetry, at 0 K and without vibrations, dispersion or spin–orbit coupling. The starts are the lowest form and the highest saddle of the lowest path for long-range travel that a search with elastic bands had found in r²SCAN, without strain and with an older build. PBEsol relaxed the atoms to 0.005 eV/Å without strain, and to 0.01 at each strain of the series. The saddle, to twice those forces, came from a minimum-mode search on 2×2×2 k-points that tested its curvature and order once but not its ends, and was mostly followed by relaxations across that mode and our own Newton steps along it. r²SCAN and RPBE each moved the atoms again, without strain. Each method has its own lattice and elastic constants, and its cutoff's middle is 510 eV in PBEsol, 570 eV in r²SCAN and 510 eV in RPBE. Each relaxed cell was searched for lower electronic states of that symmetry. A strained one starts from the unstrained structure and magnetic order, so another form may come lower under strain. Dipoles come from the stress less the perfect supercell's, averaged over the defect's own symmetry.", "known_error": "This kind missed its check against measurements. The main methods missed five measured migration volumes, all small and four of them in metals, by 93% of their mean size on average, and one in its sign. PBEsol came within 15% on average of ten activation volumes of diffusion in Cu, Ag, Au and Al, but those are mostly the vacancy's formation. Five interstitials' anisotropies at rest in bcc metals came within 4% on average, though four were measured only as one range. No compound or saddle's anisotropy was checked. The k-mesh suits the barrier and the migration volume, in which its error mostly cancels, but is coarse for each state's own relaxation volume and dipole. ", "definitions": "Strain and stress are positive in tension. The conventional cell's a lies along x and its b in the plane of x and y, and tensors are listed as xx, yy, zz, yz, xz and xy. The elastic dipole is minus the formation energy's slope in the strain, with the atoms' chemical potentials fixed. The relaxation volume is that energy's slope in the pressure, where 1 Å³ is 6.24 meV/GPa. It's the crystal's change of volume at a fixed number of sites. An atom's listed neighbours are only its nearest, and may leave out bonds that are over about a tenth longer. The barrier is the saddle's energy over the lowest form's, which needn't lie beside it, and leaves out the defect's formation. The migration dipole is the saddle's less the mean over the lowest form's orientations, and a positive migration volume means that pressure raises the barrier. Under biaxial strain the crystal is a film on the named plane with a free face, and under uniaxial stress a bar along the named direction with free sides, both by linear elasticity. Slopes are for the printed orientation under each equivalent plane or direction. The series takes at each sign the one that lowers the energy most, as if the defect could turn, and does so for the form and the saddle separately, so it gives the easiest copy of this hop, which needn't be enough for long-range travel. The barrier's slopes hold only while a strain splits the lowest form's orientations by less than kT.", "notes": ["PBEsol's C44 for niobium is about half the measured one.", "The test that the saddle is of first order didn't settle."], "host_crystal": {"space_group": "Im-3m", "a_b_c_Å": {"PBEsol": [3.271, 3.271, 3.271], "r²SCAN": [3.303, 3.303, 3.303], "RPBE": [3.329, 3.329, 3.329]}, "volume_per_atom_Å3": {"PBEsol": 17.51, "r²SCAN": 18.02, "RPBE": 18.44}, "bulk_modulus_GPa": {"PBEsol": 182, "r²SCAN": 175, "RPBE": 163}, "elastic_constants_in_PBEsol_GPa": {"C11": 265, "C12": 141, "C44": 15}}, "lowest_form": {"structure_in_PBEsol": {"point_group_within_0.04_Å": "-42m", "in_words": "One H lies between the sites, with 4 Nb at 1.91 Å.", "nearest_atoms_Å": ["H 0.00 0.00 0.00", "Nb 1.70 0.00 0.86", "Nb -1.70 0.00 0.86", "Nb 0.00 1.70 -0.86", "Nb 0.00 -1.70 -0.86"]}, "Bader_charges_and_volumes_in_PBEsol": "H -0.62 e and 4.1 Å³", "elastic_dipole_eV": {"PBEsol": [3.6, 3.6, 3.6, 0.0, 0.0, 0.0], "r²SCAN": [3.5, 3.5, 3.6, 0.0, 0.0, 0.0], "RPBE": [3.2, 3.2, 3.4, 0.0, 0.0, 0.0]}, "relaxation_volume_Å3": {"PBEsol": 3.1, "r²SCAN": 3.2, "RPBE": 3.2}}, "saddle": {"structure_in_PBEsol": {"point_group_within_0.04_Å": "mm2", "in_words": "One H lies between the sites, with 3 Nb at 1.85 to 1.90 Å and 2 Nb at 2.33 Å.", "nearest_atoms_Å": ["H 0.00 0.00 0.00", "Nb -0.40 1.76 -0.40", "Nb -0.40 -1.76 -0.40", "Nb 1.34 0.00 1.34", "Nb -1.97 0.00 1.24", "Nb 1.24 0.00 -1.97"]}, "Bader_charges_and_volumes_in_PBEsol": "H -0.60 e and 4.2 Å³", "elastic_dipole_eV": {"PBEsol": [2.5, 5.9, 2.5, 0.0, 0.7, 0.0], "r²SCAN": [2.0, 6.5, 2.0, 0.0, 0.5, 0.0], "RPBE": [2.5, 5.0, 2.5, 0.0, 0.7, 0.0]}, "relaxation_volume_Å3": {"PBEsol": 3.2, "r²SCAN": 3.2, "RPBE": 3.3}}, "hop": {"largest_moves_between_its_ends": "H by (0.8, 0.0, -0.8) Å", "barrier_eV": {"PBEsol": 0.14, "r²SCAN": 0.13, "RPBE": 0.15}, "migration_dipole_eV": {"PBEsol": [-1.0, 2.3, -1.0, 0.0, 0.7, 0.0], "r²SCAN": [-1.5, 3.0, -1.5, 0.0, 0.5, 0.0], "RPBE": [-0.8, 1.8, -0.8, 0.0, 0.7, 0.0]}, "migration_volume_Å3": {"PBEsol": 0.1, "r²SCAN": 0.0, "RPBE": 0.1}, "slopes_of_the_barrier": {"meV_per_%_of_biaxial_strain": {"(1 1 0), (1 -1 0), (0 1 -1), (0 1 1)": {"PBEsol": 14, "r²SCAN": 19, "RPBE": 10}, "(1 0 -1)": {"PBEsol": -45, "r²SCAN": -50, "RPBE": -39}, "(1 0 1)": {"PBEsol": -12, "r²SCAN": -26, "RPBE": -4}}, "meV_per_%_of_strain_under_uniaxial_stress": {"[1 0 0], [0 0 1]": {"PBEsol": 15, "r²SCAN": 20, "RPBE": 11}, "[0 1 0]": {"PBEsol": -31, "r²SCAN": -40, "RPBE": -23}}}, "classical_rates_with_an_assumed_prefactor_of_1e13_per_s": {"at_400_°C": "A method's barrier is under 3 kT, so such a rate doesn't apply."}}, "agreement_of_the_methods": "Each of the defect's volumes and slopes has 3 methods. Of the 7 that aren't close to zero, they agree on every sign, and their range is a median 42% of the largest size.", "series_in_PBEsol": {"hydrostatic_pressure": {"volume_change_%": [-1.5, 0.0, 1.5], "pressure_GPa": [2.82, 0.0, -2.65], "lowest_form": {"mean_distance_from_H_to_its_4_nearest_Nb_Å": [1.897, 1.906, 1.915]}, "saddle": {"mean_distance_from_H_to_its_3_nearest_Nb_Å": [1.861, 1.87, 1.879]}, "barrier_eV": [0.144, 0.143, 0.142]}, "biaxial_strain_on_(1 1 0)_unless_another_is_named": {"strain_%": [-2.0, -1.0, 0.0, 1.0, 2.0], "stress_GPa": [-2.98, -1.47, 0.0, 1.09, 1.8], "volume_change_per_unit_strain": 0.49, "lowest_form": {"mean_distance_from_H_to_its_4_nearest_Nb_Å": [1.903, 1.905, 1.906, 1.907, 1.908]}, "saddle": {"plane": ["(1 1 0)", "(1 1 0)", null, "(1 0 -1)", "(1 0 -1)"], "mean_distance_from_H_to_its_3_nearest_Nb_Å": [1.872, 1.871, 1.87, 1.884, 1.893]}, "barrier_eV": [0.112, 0.126, 0.143, 0.103, 0.077]}, "uniaxial_stress_along_[1 0 0]_unless_another_is_named": {"strain_%": [-1.0, 0.0, 1.0], "stress_GPa": [-1.64, 0.0, 1.69], "volume_change_per_unit_strain": 0.3, "lowest_form": {"mean_distance_from_H_to_its_4_nearest_Nb_Å": [1.904, 1.906, 1.91]}, "saddle": {"direction": ["[1 0 0]", null, "[0 1 0]"], "mean_distance_from_H_to_its_3_nearest_Nb_Å": [1.872, 1.87, 1.881]}, "barrier_eV": [0.128, 0.143, 0.111]}}, "run_times": ["PBEsol relaxation and search for lower states of the perfect supercell, in the DFT code (128 atoms): 80 s on 32 vCPUs (Intel Xeon).", "PBEsol relaxation and search for lower states, in the DFT code (129 atoms): 284 s on 32 vCPUs (Intel Xeon).", "PBEsol relaxations and searches for lower states under strain of the perfect supercell, in the DFT code, 5 runs (128 atoms): 226 to 1,655 s each on 32 vCPUs (Intel Xeon).", "PBEsol relaxations and searches for lower states under strain, in the DFT code, 3 runs (129 atoms): 1,116 to 1,279 s each on 32 vCPUs (AMD EPYC, Intel Xeon).", "PBEsol saddle search, in the DFT code (129 atoms): 1,943 s on 32 vCPUs (AMD EPYC).", "PBEsol saddle search and search for lower states, in the DFT code (129 atoms): 855 s on 32 vCPUs (Intel Xeon).", "PBEsol saddle searches and searches for lower states under strain, in the DFT code, in which at least one calculation stopped for want of memory, 3 runs (129 atoms): 660 to 809 s each on 32 vCPUs (AMD EPYC, Intel Xeon).", "PBEsol saddle searches and searches for lower states under strain, in the DFT code, 3 runs (129 atoms): 1,089 to 2,964 s each on 32 vCPUs (AMD EPYC, Intel Xeon).", "r²SCAN relaxation and search for lower states of the perfect supercell, in the DFT code (128 atoms): 117 s on 32 vCPUs (AMD EPYC).", "r²SCAN relaxation and search for lower states, in the DFT code (129 atoms): 419 s on 32 vCPUs (AMD EPYC).", "r²SCAN saddle search and search for lower states, in the DFT code (129 atoms): 740 s on 32 vCPUs (AMD EPYC).", "RPBE relaxation and search for lower states of the perfect supercell, in the DFT code (128 atoms): 92 s on 32 vCPUs (Intel Xeon).", "RPBE relaxation and search for lower states, in the DFT code (129 atoms): 473 s on 32 vCPUs (Intel Xeon).", "RPBE saddle search and search for lower states, in the DFT code (129 atoms): 411 s on 32 vCPUs (AMD EPYC)."]}